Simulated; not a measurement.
{"formula": "C7H12O2", "space_group": "P2_1", "property": "band gap", "method": {"name": "HSE06, without phonons or spin–orbit coupling, but for the values that name the coupling", "program": "dft", "known_error": "In our tests on crystals of molecules or rare-gas atoms, HSE06's gap was 2 to 4.6 eV narrower than our G₀W₀'s and 3.8 narrower than one measured band gap, though 0.3 above one edge of absorption."}, "notes": ["Coordinates of k are in the reciprocal axes of the conventional cell."], "values": {"band_gap_eV": 6.69, "gap_type": "direct", "valence_top_at": "zone-boundary point k = (0.5, 0, 0)", "conduction_bottom_at": "zone-boundary point k = (0.5, 0, 0)", "least_direct_gap_eV": 6.69, "band_gap_with_spin_orbit_eV": 6.69}, "structure": {"cell": {"a": 6.585, "b": 7.347, "c": 7.479, "beta": 110.4}, "sites": [["C", "2a", 0.0175, 0, 0.0352], ["C", "2a", 0.0701, 0.4715, 0.3124], ["C", "2a", 0.0934, 0.1032, 0.6587], ["C", "2a", 0.246, 0.9414, 0.0684], ["C", "2a", 0.2856, 0.4807, 0.4743], ["C", "2a", 0.3279, 0.0673, 0.7832], ["C", "2a", 0.3744, 0.0808, 0.9969], ["H", "2a", 0.0077, 0.3322, 0.2942], ["H", "2a", 0.0443, 0.2417, 0.6799], ["H", "2a", 0.079, 0.0918, 0.5088], ["H", "2a", 0.2453, 0.8099, -0.0006], ["H", "2a", 0.2634, 0.4481, 0.6084], ["H", "2a", 0.3203, 0.9219, 0.2219], ["H", "2a", 0.3525, 0.6182, 0.4855], ["H", "2a", 0.3407, 0.2189, 0.035], ["H", "2a", 0.3732, 0.9304, 0.7518], ["H", "2a", 0.4014, 0.3859, 0.4508], ["H", "2a", 0.434, 0.1612, 0.7439], ["H", "2a", 0.4529, 0.556, 0.9281], ["O", "2a", 0.0469, 0.5378, 0.835], ["O", "2a", 0.1238, 0.5167, 0.1428]], "relaxed_in": "r²SCAN+rVV10", "starting_structure": "a measured one from the Crystallography Open Database"}, "ground_state": {"method": "r²SCAN+rVV10", "program": "dft", "energy_above_hull_meV_per_atom": 109, "band_gap_eV": 5.32, "magnetic_order": "none"}, "notes_on_the_results": {"notes": ["The conduction bands are as low at a point near k = (0.27, 0, −0.33), to within 0.01 eV.", "Spin–orbit coupling doesn't change the gap in r²SCAN on this structure, and so is taken not to change HSE06's.", "The remaining notes are on the crystal's structure and ground state.", "Its volume ends 7% smaller than in the measured structure from which it began. The calculation leaves out thermal and zero-point expansion."]}, "run_times": {"this_property": ["HSE06 single point with band energies (42 atoms, 20 k-points, bands at 10 k-points): 24 s on 16 vCPUs (AMD EPYC).", "r²SCAN single point (42 atoms, 36 k-points): 12 s on 4 vCPUs (AMD EPYC).", "r²SCAN single point (42 atoms, 120 k-points): 13 s on 16 vCPUs (AMD EPYC).", "r²SCAN single point with band energies, 2 runs (42 atoms, 36 k-points): 16 s (bands at 36 k-points) and 19 s (bands at 77 k-points) on 16 vCPUs (AMD EPYC).", "r²SCAN+SOC single point with band energies (42 atoms, 36 k-points, with a search for the band edges over many further k-points): 76 s on 16 vCPUs (AMD EPYC).", "Together these used 40 vCPU-minutes.", "Of these, the runs added for a study of the band edges with spin–orbit coupling (methods run: r²SCAN, r²SCAN+SOC) used 34 vCPU-minutes.", "A calculation may also rest on runs that weren't added for it."]}}